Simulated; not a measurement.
{"formula": "Rb2CaThTe4", "space_group": "P2/m", "property": "effective masses", "method": {"name": "r²SCAN+rVV10 without spin–orbit coupling or phonons, as the bare bands' conductivity masses, averaged over each edge's carriers at 300 K", "program": "The DFT code and BoltzTraP2 26.3.1", "known_error": "We have no test on the bands of thorium, whose masses depend strongly on the functional."}, "notes": ["A carrier's mass is the harmonic mean over directions.", "The distance to the next band is the least at one k-point, among the states within 0.1 eV of the edge.", "In reality an actinide's 5f bands are much changed by spin–orbit coupling and by correlation, which are left out, so the figures for any edge that is made of them are only a rough guide.", "The remaining notes are on the crystal's structure and ground state.", "The gap in r²SCAN+rVV10 is typically 20 to 30% too narrow, by our tests.", "With spin–orbit coupling a gap in r²SCAN+rVV10 is usually too narrow, so it needn't be nearer the real one than the gap without."], "values": {"electron_mass_mₑ": 0.75, "electron_masses_by_direction_mₑ": {"along b": 0.43, "along [101]": 0.68, "at 5° from [10−1]": 5.5}, "electron_density_of_states_mass_mₑ": 1.0, "effective_density_of_conduction_states_at_300_K_per_cm3": 2.7e+19, "conduction_bottom_at": "Γ", "distance_to_the_next_conduction_band_eV": 0.8, "hole_mass_mₑ": 0.99, "hole_masses_by_direction_mₑ": {"along b": 0.59, "at 4° from a": 1.0, "at 4° from the normal to the ab plane": 3.1}, "hole_density_of_states_mass_mₑ": 1.2, "effective_density_of_valence_states_at_300_K_per_cm3": 3.4e+19, "valence_top_at": "Γ", "distance_to_the_next_valence_band_eV": 0.01}, "structure": {"cell": {"a": 7.947, "b": 4.639, "c": 8.827, "beta": 107.58}, "sites": [["Rb", "1a", 0, 0, 0], ["Rb", "1e", 0.5, 0.5, 0], ["Ca", "1f", 0, 0.5, 0.5], ["Th", "1g", 0.5, 0, 0.5], ["Te", "2m", 0.2425, 0, 0.7045], ["Te", "2n", 0.2695, 0.5, 0.2932]], "relaxed_in": "r²SCAN+rVV10", "starting_structure": "a calculated one from the Alexandria database"}, "ground_state": {"method": "r²SCAN+rVV10", "program": "dft", "energy_above_hull_meV_per_atom": 0, "magnetic_order": "none"}, "run_times": {"this_property": ["r²SCAN+rVV10 single point with band energies, 6 runs (8 atoms, 32 k-points): from 8 s (bands at 262 k-points) to 35 s (bands at 230 k-points) on 16 vCPUs, summing to 2.0 min.", "BoltzTraP2, band interpolation and Boltzmann transport (8 atoms, 5 bands, 769 irreducible k-points): 23 s on 4 vCPUs (Intel Xeon).", "Together these used 33 vCPU-minutes."]}}